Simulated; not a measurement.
{"formula": "GaGeTe", "space_group": "R-3m", "property": "band gap under pressure", "method": {"name": "r²SCAN+rVV10, from cells of slightly less and more volume with the shape and atoms relaxed, at 0 K", "program": "dft", "known_error": "In our tests of r²SCAN on nine mostly stiff crystals without moments, the gap's dE/d ln V was on average 1.0 eV from the measured one and its dE/dP 7 meV per GPa, though a soft crystal's error per GPa can be many times that."}, "notes": ["Its molecules, chains or layers are only weakly bound to one another, so the modulus, and any slope per GPa, is rough.", "The slopes leave out spin–orbit coupling, which can change them.", "The remaining notes are on the crystal's structure and ground state.", "Without spin–orbit coupling, a narrow gap in r²SCAN+rVV10 of a compound of Sb, Te, Hg or Tl can be too wide as well as too narrow."], "caution": "Some of these results are doubtful; see the notes after them.", "structure": {"cell": {"a": 4.05, "c": 35.077}, "sites": [["Ga", "6c", 0, 0, 0.2472], ["Ge", "6c", 0, 0, 0.178], ["Te", "6c", 0, 0, 0.3835]], "relaxed_in": "r²SCAN+rVV10", "starting_structure": "a calculated one from the Materials Project"}, "values": {"gap_slope_with_pressure_meV_per_GPa": null, "gap_slope_with_log_volume_eV": null, "least_direct_gap_slope_with_log_volume_eV": 0.11, "hydrostatic_bulk_modulus_GPa": 29.6}, "ground_state": {"method": "r²SCAN+rVV10", "program": "dft", "energy_above_hull_meV_per_atom": 0, "band_gap_eV": 0.53, "band_gap_with_spin_orbit_eV": 0.46, "magnetic_order": "none"}, "notes_on_the_results": {"notes": ["With 2% less and more volume (steps of 0.02 in ln V), and the shape and atoms relaxed, the pressure changes by +0.66 and −0.52 GPa, which is a bulk modulus of 29.6 GPa. Each 1% of volume changes a by 0.19% and c by 0.63%.", "The r²SCAN+rVV10 gap changes by −19 meV when squeezed and by 0 meV when stretched. Those make no single slope, as the bottom of the conduction bands moves to another k-point when squeezed. The squeezed side alone gives a dE/d ln V of 0.97 eV and the stretched side −0.01, and neither counts as a result.", "The least direct gap changes by −5 meV when squeezed and by 0 meV when stretched, so its dE/d ln V is 0.11 eV and its dE/dP is −3.8 meV per GPa. The two sides differ, so that slope is rough.", "A slope of under 1 eV in the volume is within the method's error, so even its sign is unsure."]}, "run_times": {"this_property": ["r²SCAN+rVV10 relaxation in a fixed cell, 7 runs (6 atoms, 338 k-points): from 8 s (1 step) to 36 s (5 steps) on 16 vCPUs (AMD EPYC), summing to 2.2 min.", "r²SCAN+rVV10 single point with band energies, 3 runs (6 atoms, bands at 22 k-points): from 10 s (169 k-points) to 11 s (128 k-points) on 4 vCPUs (AMD EPYC), summing to 32 s.", "Together these used 38 vCPU-minutes."]}}